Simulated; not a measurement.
{"material": "amorphous Sc₃₆Al₃₅Hf₂₉ oxide", "nominal_atomic_percent": {"Al": 13.23, "Hf": 10.96, "O": 62.19, "Sc": 13.61}, "how_its_cells_were_made": "The learned potential PET-MAD-S 1.6 cooled 6 melts of about 100 atoms (starting temperature 3700 to 4400 K) at 82 to 96 K/ps, with its pressure corrected to DFT's, to 45% of their starting temperature, and then to 300 K in a few ps. VASP, in r²SCAN+rVV10 without spin, then relaxed each glass's atoms and volume at 0 K. Springs kept the hot anions from pairing. So fast a quench leaves more disorder than a real glass has, and the composition may really crystallise or unmix.", "cell": "Number 4 of 6. One cell's values scatter about the glass's.", "atoms_in_the_cell": {"Al": 13, "Hf": 11, "O": 64, "Sc": 15}, "structure": {"method": "A learned potential's quench, last relaxed in r²SCAN+rVV10 by our DFT code.", "cubic_cell_side_angstrom": 10.558, "positions_angstrom": {"Al": [[6.97, 2.09, 2.89], [6.89, 0.81, 6.53], [1.25, 9.78, 6.44], [4.54, 0.7, 9.52], [9.95, 4.4, 5.48], [8.23, 10.33, 3.77], [4.99, 7.54, 4.47], [3.7, 1.0, 6.54], [9.47, 5.29, 2.58], [7.44, 1.16, 9.2], [1.53, 3.75, 1.6], [2.34, 5.73, 4.09], [4.59, 9.15, 6.86]], "Hf": [[7.83, 7.92, 2.6], [5.48, 3.48, 0.56], [0.07, 4.5, 8.76], [2.86, 8.77, 9.53], [2.81, 9.89, 3.82], [2.19, 0.92, 1.05], [0.69, 1.24, 8.59], [7.55, 9.03, 9.46], [6.68, 4.89, 3.42], [3.99, 2.58, 3.23], [0.16, 8.42, 3.83]], "O": [[5.71, 1.61, 1.76], [7.48, 10.2, 7.79], [3.85, 2.74, 6.95], [4.0, 7.81, 7.95], [5.77, 8.08, 6.0], [3.26, 2.82, 1.24], [6.38, 5.02, 10.19], [6.78, 9.82, 3.0], [5.01, 4.37, 2.4], [9.87, 2.57, 9.32], [9.36, 9.55, 2.52], [3.73, 6.41, 5.12], [9.89, 6.99, 2.68], [3.99, 7.43, 10.55], [1.15, 10.19, 9.97], [10.32, 10.26, 7.55], [3.22, 1.32, 4.81], [0.11, 1.32, 1.22], [7.49, 3.5, 1.99], [2.11, 5.26, 2.37], [3.68, 0.56, 2.52], [6.59, 7.35, 8.9], [5.98, 2.76, 4.19], [1.41, 7.52, 10.23], [8.55, 8.56, 4.53], [6.94, 8.34, 0.83], [8.71, 0.25, 10.14], [0.25, 8.3, 5.87], [1.88, 0.9, 6.91], [3.94, 10.39, 8.13], [8.83, 4.85, 4.17], [10.55, 2.74, 5.1], [3.26, 4.0, 4.57], [1.91, 7.56, 3.8], [9.24, 8.17, 10.22], [8.66, 7.77, 7.6], [6.1, 5.08, 7.69], [8.56, 1.38, 3.0], [1.04, 5.2, 5.28], [1.69, 8.63, 7.84], [3.41, 5.28, 7.64], [6.31, 5.36, 5.31], [8.95, 5.11, 9.67], [1.7, 2.38, 2.87], [0.77, 6.17, 7.95], [6.25, 6.94, 3.4], [4.37, 8.77, 3.33], [4.81, 2.41, 9.5], [3.07, 9.33, 5.83], [8.13, 0.43, 5.38], [3.73, 10.26, 0.2], [7.36, 2.64, 10.17], [9.16, 4.49, 7.09], [1.28, 3.23, 7.72], [0.77, 10.4, 4.63], [3.93, 4.8, 10.24], [7.9, 5.92, 1.9], [5.3, 0.22, 6.18], [1.46, 9.79, 2.21], [7.17, 2.11, 7.67], [2.32, 1.74, 9.67], [6.15, 0.05, 9.91], [10.27, 3.94, 1.83], [1.39, 4.43, 10.38]], "Sc": [[1.93, 2.92, 5.76], [10.16, 9.85, 0.68], [2.56, 6.12, 0.56], [4.86, 6.18, 9.06], [5.31, 10.01, 1.72], [7.71, 6.36, 10.51], [10.55, 7.86, 8.62], [4.65, 4.54, 6.16], [0.04, 1.52, 3.53], [2.34, 6.86, 6.82], [9.09, 2.56, 0.76], [7.06, 6.67, 6.83], [8.96, 9.33, 6.41], [3.12, 3.49, 8.88], [7.57, 3.94, 8.49]]}}, "density": {"method": "The volume that VASP's r²SCAN+rVV10 gave after the learned potential's quench.", "known_error": "It was 4% from the measured density (root mean square) in 45 oxide glasses and dense films.", "g_per_cm3": 5.66}, "thermal_conductivity": {"method": "Calculated by the harmonic theory of Allen and Feldman, in r²SCAN+rVV10 without spin, by our plane-wave PAW DFT code. That relaxed the cell's atoms again at its volume, to 0.003 eV/Å, and found its force constants by perturbation theory, at 500 eV and Γ. They were interpolated to 4×4×4 wavevectors, with the long-ranged forces of the Born charges. A mode's diffusivity sums its couplings to the others by the heat flux, and we gave that sum's delta function a Gaussian's standard deviation of 1.2 meV, which is four spacings of the lower half of the modes. The modes have Bose–Einstein statistics, and the structure is frozen at every temperature. Anharmonicity, the long free paths of sound waves, any electrons' heat and a film's interfaces are left out.", "known_error": "It usually reads low, and it failed its check on films. For about 55 bulk oxide glasses at room temperature, it gave a median 0.8 of the measured value, and 0.65 to 1.1 for eight in ten. About a quarter of those were measured as diffusivities, which we multiplied by our own heat capacities. For 19 oxide and nitride films the median was 0.8 too, but that range was 0.5 to 1.6, and it predicted the changes between one laboratory's films no better than assuming none. In–Zn and In–Ga–Zn oxides read 0.45 to 0.75, and no oxide of Hf or Zr could be checked. Other temperatures are nearly unchecked, and the cold values can be much lower still, as Si₃N₄'s was at 100 K.", "at_300_k_w_per_m_k": 1.07, "along_x_y_and_z_at_300_k_w_per_m_k": [1.11, 1.07, 1.02], "by_temperature_w_per_m_k": {"100 K": 0.452, "150 K": 0.68, "200 K": 0.853, "250 K": 0.978, "300 K": 1.07, "400 K": 1.18, "500 K": 1.24, "600 K": 1.28}}, "dielectric_response": {"method": "Perturbation theory in r²SCAN+rVV10 by our DFT code, on a shifted 2×2×2 mesh, with the ions' part from the harmonic modes at Γ. One soft mode can dominate that part in a cell.", "known_error": "These weren't themselves checked against measurements. In 356 oxide cells both constants were a median 2% above those of a method in VASP, whose static constant erred by about 25% against measured oxides. That one was 1.6 to 1.8 times too high for five of nine films with much La or Zr, and only 0.4 to 0.6 of the four highest measured constants, those of Nb₂O₅, SrTa₂O₆, LaLuO₃ and a bismuth borate.", "electronic_dielectric_constant": 3.96, "static_dielectric_constant": 18.6, "mean_born_charges_e": {"Al": 2.95, "Hf": 4.73, "O": -2.28, "Sc": 3.7}}, "run_times": ["r²SCAN+rVV10 relaxation, perturbation theory with a field and Allen–Feldman sums in our DFT code (103 atoms): 542 s on 16 vCPUs (AMD EPYC)."]}